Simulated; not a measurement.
{"formula": "LiHg", "space_group": "Pm-3m", "property": "relaxed structure and formation energy", "method": {"name": "r²SCAN", "program": "our DFT code", "known_error": "On alloys and other crystals with few anions or none in our tests, it missed measured formation enthalpies by 0.05 eV per atom and volumes by 1.5% on average. Its competing phases and elements may have used one too. Put on one zero, their energies agreed within 0.13 meV per atom in nine of ten, but about one magnetic run in fifty ended in another state."}, "notes": ["A learned potential took the relaxation's first steps, and DFT finished it. No distortion of lower symmetry was looked for, except any that an order of spins or orbitals brings, so the crystal may be unstable against one.", "The values with spin–orbit coupling rest on a further run, with no atom moved. All the others leave it out. In our tests on six compounds, our DFT code and VASP differed by 0.01 eV per atom on average in the coupling's effect on the formation energy.", "The hull is built from a list of measured and predicted phases of these elements, in the same method. Most of those were relaxed by a learned potential and then loosely by DFT, which in a few left the potential's cell as it was.", "The states at the Fermi level are averaged over about 0.1 eV.", "The formation energy is relative to bcc Li and solid Hg."], "values": {"formation_energy_eV_per_atom": -0.379, "energy_above_hull_meV_per_atom": 0, "cohesive_energy_eV_per_atom": 1.4, "band_gap_eV": 0.0, "states_at_fermi_level_per_eV_per_atom": 0.29, "unenhanced_sommerfeld_coefficient_mJ_per_K2_per_mol_of_atoms": 0.69, "density_g_per_cm3": 9.61, "volume_Å3_per_atom": 17.93, "magnetic_order": "none", "formation_energy_with_spin_orbit_eV_per_atom": -0.416, "band_gap_with_spin_orbit_eV": 0.0, "states_at_fermi_level_with_spin_orbit_per_eV_per_atom": 0.29, "dimensions_of_bonding": 3, "is_polar": false, "nearest_neighbours_Å": {"Li–Hg": 2.86}, "neighbours": {"Li": "8 Hg at 2.86 Å and 6 Li at 3.30 Å", "Hg": "8 Li at 2.86 Å and 6 Hg at 3.30 Å"}, "lowest_mixture_of_other_formulas": [{"formula": "Li5Hg6", "space_group": "Immm", "share_of_atoms": 0.611, "formation_energy_eV_per_atom": -0.331, "structure_is_from": "Alexandria"}, {"formula": "Li4Hg3", "space_group": "Immm", "share_of_atoms": 0.389, "formation_energy_eV_per_atom": -0.352, "structure_is_from": "OQMD"}], "energy_above_that_mixture_meV_per_atom": -39}, "measured": ["Measured at an unlisted temperature: a = 3.287 Å (Wyckoff, Crystal Structures, volume 1, 1963; COD 9008816). The relaxed volume is 1.0% larger.", "The measured enthalpy of formation is −0.451 ± 0.022 eV per atom, at 291 K, taken here to be of the form with space group Pm-3m (quoted by McKisson and Bromley, Report UCRL-578, 1950). Measured enthalpies take mercury as liquid, and the calculation as solid.", "A measured enthalpy of formation is usually for about 298 K, and from the elements in their standard states. It includes zero-point motion and the heat that the compound and its elements take up from 0 K, which a calculated formation energy leaves out.", "Measured: formation enthalpy -87 kJ/mol (291 K, thermochemical data quoted from Bichowsky and Rossini).", "Measured: formation enthalpy -88 kJ/mol.", "Measured: volume 17.76 Å³/atom (diffraction)."], "structure": {"cell": {"a": 3.298}, "sites": [["Li", "1a", 0, 0, 0], ["Hg", "1b", 0.5, 0.5, 0.5]], "relaxed_in": "r²SCAN", "before_relaxation": {"source": "a measured one from the Crystallography Open Database", "space_group": "Pm-3m", "cell": {"a": 3.287}, "sites": [["Li", "1a", 0, 0, 0], ["Hg", "1b", 0.5, 0.5, 0.5]]}}, "notes_on_the_results": {"notes": ["Another structure of this formula, in space group P4/mmm, lies 1 meV per atom above the crystal, which counts as a tie, and has nearly the same volume.", "The relaxed crystal is itself among the listed phases, one from the Materials Project, and the Materials Project or the COD lists a sample in its space group.", "No lower state came from starting with parallel spins. The first, coarse run had moments, which died in the relaxation."]}, "run_times": {"relaxation_and_ground_state": ["Our DFT code, r²SCAN single point, 4 runs (2 atoms): from 4 s (1,458 k-points, spin-polarised, light settings) to 5 s (1,458 k-points, light settings) on 4 vCPUs, summing to 19 s.", "Our DFT code, r²SCAN relaxation, 2 runs (2 atoms): 7 s (2,916 k-points, spin-polarised, 2 steps) and 7 s (5,488 k-points, 4 steps) on 4 vCPUs.", "Our DFT code, r²SCAN single point with band energies (2 atoms, 1,372 k-points, bands at 204 k-points): 2 s on 4 vCPUs (AMD EPYC 9R45).", "Our DFT code, r²SCAN single point with density of states (2 atoms, 4,000 k-points): 10 s on 4 vCPUs (AMD EPYC 7R43).", "Our DFT code, r²SCAN+SOC single point with density of states (2 atoms, 4,000 k-points): 7 s on 4 vCPUs (AMD EPYC 9R45).", "Together these used 3.5 vCPU-minutes."]}}